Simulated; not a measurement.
{"formula": "Sc4AsP3", "space_group": "Cmmm", "property": "phonon-limited electrical resistivity", "method": {"name": "Harmonic phonons and their coupling to the electrons by linear response in r²SCAN, without spin–orbit coupling, and then the Boltzmann equation, whose result our own script scales to the converged plasma energy", "program": "dft", "known_error": "In our tests it gave 0.35 to 1.6 times the measured resistivities of 37 compounds, and typically 0.85 times."}, "notes": ["As and P are ordered here on sites with like surroundings, over which a real sample may mix them at random. The resistivity is the ordered model's. Scattering by disorder is left out, and can far outweigh the phonons', so the disordered alloy's may be many times higher.", "The mesh of phonons stands for a supercell 11 Å wide. The electrons' smearing of 0.4 eV, with which the phonons were calculated, can hide a weak charge-density wave. For the sums over the Fermi surface, the phonons and their coupling were interpolated onto a much denser mesh.", "The resistivity that is given without an axis is the inverse of the conductivity's mean over directions, the mean free path is a mean too, and the plasma energy a root mean square.", "In our tests on 20 superconductors, λ in r²SCAN was typically 1.5 times the value inferred from experiment."], "caution": "Some of these results are doubtful; see the notes after them.", "structure": {"cell": {"a": 7.58, "b": 10.716, "c": 3.787}, "sites": [["Sc", "4g", 0.2451, 0, 0], ["Sc", "4j", 0, 0.2476, 0.5], ["As", "2c", 0.5, 0, 0.5], ["P", "2d", 0, 0, 0.5], ["P", "4e", 0.25, 0.25, 0]], "relaxed_in": "r²SCAN", "starting_structure": "a calculated one from the Alexandria database"}, "values": {"resistivity_300K_microohm_cm": 18, "resistivity_by_axis_300K_microohm_cm": {"a": 19, "b": 17, "c": 19}, "resistivity_rise_300K_percent_per_K": 0.42, "resistivity_77K_microohm_cm": 1.2, "resistivity_of_8nm_wire_along_best_of_three_axes_300K_microohm_cm": 64, "current_weighted_mean_free_path_300K_nm": 29, "drude_lifetime_300K_fs": 42, "electronic_thermal_conductivity_by_wiedemann_franz_300K_W_per_m_K": 40, "plasma_energy_eV": 2.5, "plasma_energy_by_axis_eV": {"a": 2.5, "b": 2.6, "c": 2.5}, "root_mean_square_fermi_speed_1e6_m_per_s": 0.67, "states_of_both_spins_at_fermi_level_per_eV_per_atom": 0.1, "electron_phonon_coupling_lambda": 0.11, "transport_electron_phonon_coupling": 0.11, "phonon_energy_below_which_half_of_the_transport_coupling_lies_meV": 35, "phonon_energy_below_which_half_of_the_resistivity_at_77K_lies_meV": 25}, "ground_state": {"method": "r²SCAN", "program": "dft", "energy_above_hull_meV_per_atom": 4, "magnetic_order": "none"}, "notes_on_the_results": {"notes": ["In μΩ cm, the resistivity is 1207 times the transport coupling, λ_tr, over the square of the plasma energy in eV, times 0.87 for how fully 300 K excites the phonons, and times 0.96 for the rest: the current favours the states that scatter least, and the bands change within kT of the Fermi level. The rise with temperature and the value at 77 K are by Ziman's formula, which at 77 K lay 10 to 80% above the full Boltzmann equation in our tests.", "The wire is a square one along b, the best of three directions at right angles, whose walls scatter every electron diffusely. Wires in other directions may differ: in our two tests on cubic metals, they gave up to 7% more in NiAl, and about twice as much in ReO₃.", "The mean free path isn't scaled to the converged plasma energy, and its convergence with the mesh for the Fermi surface wasn't checked. With an eighth of the points on the mesh for the Fermi surface, the resistivity comes out 2% lower, and changes by up to 2% along single directions, and the wire's differs by 1%. The full mesh's density of states is within 3% of the converged one. The phonons' own mesh wasn't refined. At q = (0, 0, 0.5), q = (0, 1, 0.5) and q = (0.5, 0.5, 0.5) in the reciprocal axes of the cell that is given, where a distortion would double the primitive cell, the phonons are merely interpolated, so an instability there could be missed."]}, "run_times": {"this_property": ["r²SCAN single point, 2 runs (8 atoms): 6 s (54 k-points) and 30 s (600 k-points) on 4 vCPUs (Intel Xeon).", "r²SCAN relaxation (8 atoms, 250 k-points, 2 steps): 9 s on 16 vCPUs (Intel Xeon).", "r²SCAN DFPT electron–phonon coupling with its ground state, Boltzmann resistivity and Eliashberg equations (8 atoms, 324 k-points, 12-point q-mesh, 6,144-point fine k- and q-mesh): 19 min on 60 vCPUs (Intel Xeon).", "Together these used 19 vCPU-hours."]}}